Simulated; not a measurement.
{"formula": "VCr4Al", "space_group": "P4/mmm", "property": "orbital make-up of the electronic states", "method": {"name": "r²SCAN, with Löwdin's projections of the states", "program": "our DFT code", "known_error": "In our tests on 61 crystals, our DFT code and VASP agreed within 0.05 eV on a centre and 1 point on a share nine times in ten, but another choice of orbitals often changes a share by 10 to 60% of itself, and typically moves a centre by 0.1 eV, or by 0.3 for an early metal's d and 0.7 for a metal's p."}, "notes": ["Our DFT code projects the states on free atoms' orbitals, made orthogonal by Löwdin's method, and our own script averages over energy, so counts and shares are approximate.", "A shell's centre is the mean energy of the middle 80% of its filled states, over all its element's atoms, and its marks are the means around their 10% and 90% points. Its count includes its share of the bonds, so a formally empty shell has one too.", "Energies are from the Fermi level, and states are counted down to −17 eV. A shell may have gaps between its marks, so its centre is a mean and needn't be a level. Weight in a distant band can pull a mark far out, and the centre too.", "Densities of states are of both spins, and are converged to about 5%, except beside narrow peaks and in dips. Those at the Fermi level are averaged over about 0.1 eV, so beside a steep edge they take in its tail.", "The rest of the states lies in shells that aren't named, such as most elements' outer s, or in no orbital, as between the atoms. Most metals' empty p shells aren't projected on, so their neighbours' counts and shares take in part of that weight.", "The remaining notes are on the crystal's structure and ground state.", "r²SCAN puts the magnetic metals Cr, Fe and Co too low in energy beside many of their compounds, so one that has been made can seem unstable, most of all where that element is among its competing phases.", "r²SCAN can give a metal moments that are too large, or that the real one lacks, and can choose the wrong order.", "r²SCAN's large moments on Cr made several metals' volumes over 5% too large in our tests."], "values": {"filled_shells": {"V 3d": {"electrons_per_atom": 3.8, "centre_eV": -1.53, "lower_mark_eV": -3.2, "upper_mark_eV": -0.3}, "Cr 3d": {"electrons_per_atom": 5.1, "centre_eV": -1.98, "lower_mark_eV": -3.5, "upper_mark_eV": -0.8}, "Al 3p": {"electrons_per_atom": 2.4, "centre_eV": -3.26, "lower_mark_eV": -6.7, "upper_mark_eV": -0.8}}, "states_at_the_fermi_level_per_eV_per_atom": 0.51, "mean_states_per_eV_per_atom_in_ranges_from_the_fermi_level": {"−1.5 to 0 eV": 1.17, "−0.3 to 0 eV": 0.61, "0 to 0.3 eV": 0.42, "0 to 1.5 eV": 0.58}, "shares_at_the_fermi_level_percent": {"Cr 3d": 47, "V 3d": 36, "Al 3p": 5, "the rest": 11}, "states_at_the_fermi_level_per_eV_per_atom_of_its_element": {"V 3d": 1.11, "Cr 3d": 0.36, "Al 3p": 0.15}}, "structure": {"cell": {"a": 2.98, "c": 8.987}, "sites": [["V", "1a", 0, 0, 0], ["Cr", "2g", 0, 0, 0.3234], ["Cr", "2h", 0.5, 0.5, 0.1686], ["Al", "1d", 0.5, 0.5, 0.5]], "relaxed_in": "r²SCAN", "starting_structure": "a calculated one from the Alexandria database"}, "ground_state": {"method": "r²SCAN", "program": "our DFT code", "energy_above_hull_meV_per_atom": 65, "magnetic_order": "ferrimagnetic"}, "notes_on_the_results": {"notes": ["Within 1.5 eV of the Fermi level the density of states, per eV and atom and averaged over about 0.1 eV, is highest (1.84) at −1.45 eV. Within 1.5 eV of the Fermi level it is lowest (0.11) at +0.55 eV."]}, "run_times": {"this_property": ["Our DFT code, r²SCAN single point with density of states (6 atoms, 576 k-points, 3,872-point k-mesh for the density of states, spin-polarised): 27 s on 16 vCPUs (AMD EPYC)."]}}